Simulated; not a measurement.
{"formula": "Y2Ni2Zn", "space_group": "C2/c", "property": "relaxed structure and formation energy", "method": {"name": "r²SCAN", "program": "dft", "known_error": "On alloys and other crystals with few anions or none in our tests, it missed measured formation enthalpies by 0.05 eV per atom and volumes by 1.5% on average. Its competing phases and elements may have used any of our builds. Put on one zero, their energies agreed within 0.13 meV per atom in nine of ten, but about one magnetic run in fifty ended in another state."}, "notes": ["A learned potential took the relaxation's first steps, and DFT finished it. No distortion of lower symmetry was looked for, except any that an order of spins or orbitals brings, so the crystal may be unstable against one.", "The hull is built from a list of measured and predicted phases of these elements, in the same method. Most of those were relaxed by a learned potential and then loosely by DFT, which in a few left the potential's cell as it was.", "In our tests the cohesive energies of 22 transition metals missed by 0.4 eV per atom on average, and a compound carries its elements' errors in proportion.", "The states at the Fermi level are averaged over about 0.1 eV.", "The formation energy is relative to hcp Y (ferromagnetic in r²SCAN, unlike the real metal; the moments lower that metal by about 40 meV per Y atom), ferromagnetic fcc Ni and hcp Zn."], "structure": {"cell": {"a": 9.322, "b": 5.325, "c": 7.655, "beta": 104.87}, "sites": [["Y", "8f", 0.1466, 0.1528, 0.1464], ["Ni", "8f", 0.1392, 0.358, 0.5039], ["Zn", "4e", 0, 0.6464, 0.25]], "relaxed_in": "r²SCAN", "before_relaxation": {"source": "a calculated one from the Alexandria database", "space_group": "C2/c", "cell": {"a": 9.407, "b": 5.363, "c": 7.705, "beta": 105.11}, "sites": [["Y", "8f", 0.1467, 0.1513, 0.1467], ["Ni", "8f", 0.1392, 0.3588, 0.5041], ["Zn", "4e", 0, 0.6511, 0.25]]}}, "values": {"formation_energy_eV_per_atom": -0.417, "energy_above_hull_meV_per_atom": 8, "cohesive_energy_eV_per_atom": 4.22, "band_gap_eV": 0.0, "states_at_fermi_level_per_eV_per_atom": 0.61, "unenhanced_sommerfeld_coefficient_mJ_per_K2_per_mol_of_atoms": 1.43, "density_g_per_cm3": 6.52, "volume_Å3_per_atom": 18.36, "magnetic_order": "none", "dimensions_of_bonding": 3, "is_polar": false, "nearest_neighbours_Å": {"Ni–Ni": 2.38, "Ni–Zn": 2.55, "Y–Ni": 2.82}, "neighbours": {"Y": "6 Ni at 2.82 to 2.99 Å, 4 Zn (1 at 3.16, 2 at 3.18 and 1 at 3.21 Å) and 5 Y at 3.43 to 3.49 Å", "Ni": "1 Ni at 2.38 Å, 2 Zn at 2.55 Å and 6 Y at 2.82 to 2.99 Å [1 more Ni at 2.99 Å]", "Zn": "4 Ni at 2.55 Å and 8 Y (2 at 3.16, 4 at 3.18 and 2 at 3.21 Å) [distorted icosahedron]"}, "lowest_mixture_of_other_formulas": [{"formula": "Y3Ni3Zn", "space_group": "Cmcm", "share_of_atoms": 0.7, "formation_energy_eV_per_atom": -0.406, "structure_is_by_analogy": true}, {"formula": "YNiZn", "space_group": "Pnma", "share_of_atoms": 0.3, "formation_energy_eV_per_atom": -0.434, "structure_is_by_analogy": true}], "energy_above_that_mixture_meV_per_atom": -3}, "notes_on_the_results": {"notes": ["The crystal lies 8 meV per atom above another structure of this formula, one built by analogy with a form of Tb₂Ni₂Zn, in space group Immm. That structure has a formation energy of −0.426 eV per atom and 18.3 Å³ per atom, and is listed with 5 atoms in its primitive cell. On its own mesh of k-points, that structure's gap is zero in r²SCAN.", "No lower state came from starting with parallel or opposed spins."]}, "run_times": {"relaxation_and_ground_state": ["The learned potential PET-OMat, first guess at the structure, which DFT may not use (10 atoms): 11 s on 4 vCPUs (Intel Xeon).", "r²SCAN single point, 2 runs (10 atoms): 17 s (192 k-points, light settings) and 28 s (64 k-points, spin-polarised) on 4 vCPUs (Intel Xeon).", "r²SCAN single point, 9 runs: from 8 s (10 atoms, 192 k-points, spin-polarised, light settings) to 22 s (20 atoms, 96 k-points, spin-polarised, light settings) on 16 vCPUs, summing to 2.0 min.", "r²SCAN relaxation (10 atoms, 200 k-points, 5 steps): 9 s on 16 vCPUs (AMD EPYC).", "r²SCAN single point with band energies (10 atoms, 240 k-points, bands at 356 k-points): 16 s on 16 vCPUs (AMD EPYC).", "Together these used 43 vCPU-minutes."]}}